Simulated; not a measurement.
{"formula": "TiTaRh2", "space_group": "P4/mmm", "property": "orbital make-up of the electronic states", "method": {"name": "r²SCAN, with Löwdin's projections of the states", "program": "our DFT code", "known_error": "In our tests on 61 crystals, our DFT code and VASP agreed within 0.05 eV on a centre and 1 point on a share nine times in ten, but another choice of orbitals often changes a share by 10 to 60% of itself, and typically moves a centre by 0.1 eV, or by 0.3 for an early metal's d and 0.7 for a metal's p."}, "notes": ["Our DFT code projects the states on free atoms' orbitals, made orthogonal by Löwdin's method, and our own script averages over energy, so counts and shares are approximate.", "A shell's centre is the mean energy of the middle 80% of its filled states, over all its element's atoms, and its marks are the means around their 10% and 90% points. Its count includes its share of the bonds, so a formally empty shell has one too.", "Energies are from the Fermi level, and states are counted down to −12 eV, or −17 for Ti 3d and Ta 5d. A shell may have gaps between its marks, so its centre is a mean and needn't be a level. Weight in a distant band can pull a mark far out, and the centre too.", "Densities of states are of both spins, and are converged to about 5%, except beside narrow peaks and in dips. Those at the Fermi level are averaged over about 0.1 eV, so beside a steep edge they take in its tail.", "The rest of the states lies in shells that aren't named, such as most elements' outer s, or in no orbital, as between the atoms. Most metals' empty p shells aren't projected on, so their neighbours' counts and shares take in part of that weight.", "These states are calculated without spin–orbit coupling, which would split Ta 5d."], "caution": "The crystal's structure or ground state is in some doubt; see the notes after the results.", "structure": {"cell": {"a": 4.086, "c": 3.647}, "sites": [["Ti", "1a", 0, 0, 0], ["Ta", "1c", 0.5, 0.5, 0], ["Rh", "2e", 0, 0.5, 0.5]], "relaxed_in": "r²SCAN", "starting_structure": "a calculated one from the Alexandria database"}, "values": {"filled_shells": {"Ti 3d": {"electrons_per_atom": 2.8, "centre_eV": -2.11, "lower_mark_eV": -4.8, "upper_mark_eV": -0.2}, "Ta 5d": {"electrons_per_atom": 3.8, "centre_eV": -2.92, "lower_mark_eV": -5.1, "upper_mark_eV": -0.4}, "Rh 4d": {"electrons_per_atom": 8.2, "centre_eV": -3.3, "lower_mark_eV": -4.9, "upper_mark_eV": -1.5}}, "states_at_the_fermi_level_per_eV_per_atom": 0.81, "mean_states_per_eV_per_atom_in_ranges_from_the_fermi_level": {"−1.5 to 0 eV": 0.75, "−0.3 to 0 eV": 0.94, "0 to 0.3 eV": 0.8, "0 to 1.5 eV": 0.89}, "shares_at_the_fermi_level_percent": {"Ti 3d": 38, "Ta 5d": 27, "Rh 4d": 23, "the rest": 12}, "states_at_the_fermi_level_per_eV_per_atom_of_its_element": {"Ti 3d": 1.24, "Ta 5d": 0.89, "Rh 4d": 0.37}}, "ground_state": {"method": "r²SCAN", "program": "our DFT code", "energy_above_hull_meV_per_atom": 78, "magnetic_order": "antiferromagnetic"}, "notes_on_the_results": {"notes": ["Within 1.5 eV of the Fermi level the density of states, per eV and atom and averaged over about 0.1 eV, is highest (1.11) at the upper end of that range. Within 1.5 eV of the Fermi level it is lowest (0.53) at −0.95 eV.", "The remaining notes are on the crystal's structure and ground state.", "Another structure of this formula, one from Alexandria in space group P4/mmm too but with its atoms arranged differently, lies 64 meV per atom below the crystal.", "DFT often gives a metal weak moments that the real one lacks, so this one's may not be real."]}, "run_times": {"this_property": ["Our DFT code, r²SCAN single point with density of states (8 atoms, 450 k-points, 2,304-point k-mesh for the density of states, spin-polarised): 63 s on 16 vCPUs (Intel Xeon)."]}}